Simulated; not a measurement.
{"formula": "Pr2Pd2In", "space_group": "P4/mbm", "property": "vacancy", "of": {"defect": "Pd vacancy", "charge": 0}, "method": {"name": "r²SCAN supercell, relaxed in a fixed cell", "program": "our DFT code", "known_error": "In 25 pure metals the vacancy's energy was 0.3 eV from the measured one on average and up to 1.1 eV off; no alloy or metallic compound was checked, and of magnetic compounds only two oxides, whose O vacancies were 0.3 and 0.9 eV too high."}, "notes": ["It is in a supercell of 60 atoms that repeats every 11.1 Å.", "The 4f electrons of Pr are held in the core, so their moments are left out, and their number can't change beside a vacancy.", "In the compound the chemical potential of Pd is at most its element's, and wherever it is lower, the vacancy costs less by as much.", "The remaining notes are on the crystal's structure and ground state.", "Pr is calculated as trivalent, with its 4f electrons held in the core, so their moment and levels are left out. Its PAW file is pslibrary's, regenerated with an added f projector that was set by agreement with VASP."], "structure": {"cell": {"a": 7.858, "c": 3.92}, "sites": [["Pr", "4g", 0.1766, 0.6766, 0], ["Pd", "4h", 0.3738, 0.8738, 0.5], ["In", "2b", 0, 0, 0.5]], "relaxed_in": "r²SCAN", "starting_structure": "a calculated one from the Materials Project"}, "values": {"formation_energy_with_its_atom_put_in_its_element_eV": 1.48, "the_same_with_no_atom_moved_eV": 1.52, "element_as": "fcc Pd (space group Fm-3m, ferromagnetic in r²SCAN, unlike the real metal; the moments lower that metal by about 10 meV per Pd atom)", "change_of_net_moment_without_4f_moments_muB": 0.0}, "ground_state": {"method": "r²SCAN", "program": "our DFT code", "energy_above_hull_meV_per_atom": 0, "magnetic_order_without_4f_moments": "none"}, "notes_on_the_results": {"notes": ["Relaxing moves the nearest atoms: 1 Pd by 0.10 Å inwards; 6 Pr by under 0.01 Å on average; 2 In by 0.08 Å outwards.", "A learned potential (PET-OMat) gave DFT its first guess, and found no other low minimum by pushing the atoms around this vacancy."]}, "run_times": {"this_property": ["The learned potential PET-OMat, relaxations of a supercell with a vacancy (59 atoms, 1 defect position): 31 s on 16 vCPUs (AMD EPYC).", "Our DFT code, r²SCAN relaxation in a fixed cell, 2 runs (3×3×3 k-mesh): 47 s (59 atoms, 4 steps) and 88 s (60 atoms, 3 steps) on 16 vCPUs.", "Our DFT code, r²SCAN single point, 4 runs (59 atoms): from 34 s (3×3×3 k-mesh) to 3.5 min (96 k-points) on 16 vCPUs, summing to 6.7 min.", "Our DFT code, r²SCAN single point, 2 runs (10 atoms): 6 s (162 k-points) and 11 s (576 k-points) on 4 vCPUs (AMD EPYC).", "Together these used 2.5 vCPU-hours.", "Its runs, timed or not, include those on the perfect crystal, but not any shared ones behind its element's energy."]}}